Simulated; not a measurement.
{"molecule": "Sb(SH)2", "what": "The cross section and rate for the ionisation of bis(sulfanyl)antimony by electrons, with its polarisability, in the gas", "formula": "H2S2Sb", "ligands": {"SH": "sulfanyl"}, "about": "Each species is calculated as one molecule in vacuum, in its lowest form found. Molecules are chosen to fill series, and some have never been made.", "series": ["The ions of M(SH)2, in the gas", "The ions of SbX2, in the gas", "The ions of Sb(SH)ₙ, in the gas"], "method": {"structure": "The lowest form found of the neutral, a doublet, from starts that the learned potential OrbMol-v2 proposed. It was relaxed in ωB97X-D3(BJ), in PySCF.", "cross_section": "The binary-encounter-Bethe (BEB) model of Kim and Rudd (Phys. Rev. A 50, 3954), a formula with no fitted constant, on the binding and kinetic energies of Hartree–Fock orbitals from PySCF 2.15.1. Those are in def2-TZVP. The level with the largest share (92%) of the orbital that ωB97X-D3(BJ)'s ion lacks is moved to ωB97M-V's vertical ionisation energy, as is any that lies above that, and the others keep Hartree–Fock's energies, which are often too deep. The rates depend strongly on those levels, so they're rougher than the peak. It's the total over all the ions that a collision gives, but leaves out excitation followed by autoionisation. Orbitals of like energies are listed together. Atoms beyond Ne have that basis uncontracted, and SBKJC core potentials, after Huo and Kim (Chem. Phys. Lett. 319, 576). Ionisation from those cores is left out.", "on_G₀W₀'s_levels": "The same sum, on ωB97X-D3(BJ)'s orbitals in that basis, with their binding energies from PySCF's G₀W₀ (density-fitted, by analytic continuation), and with no level moved. Each estimates a band of the photoelectron spectrum, without spin–orbit coupling, though beyond about 20 eV a real band often breaks up into satellites. Levels that DFT puts deeper than 40 eV only keep DFT's energies, and are marked so. A level's make-up is Löwdin's, in the free atoms' orbitals. Each spin has levels of its own, which only roughly stand for the ion's multiplets.", "dipole_and_polarisability": "ωB97M-V without its VV10 term, in PySCF, with all electrons in x2c-TZVPPall and diffuse functions. The polarisability is the electronic part alone, from the dipole in small static fields."}, "checks_against_measurements": ["On 13 measured peak cross sections of main-group molecules (etchants, CO2 and halides of Si, Ga, Ge and Sn), BEB on Hartree–Fock's levels is off by a mean of 1.54 Å² (20.6%), and it misses the limits that were set beforehand (20% in values, 50% in their differences, and 85% of those with the right sign). Its mean signed error is -9.8%, and its largest is 3.71 Å². Its differences between related molecules are 38% off, and 10 of the 11 that are clearly not zero have the right sign. On those 13, BEB on G₀W₀'s levels is off by 22.7%, and misses the limits too. On 7 more (alcohols, oxides of nitrogen and C2H2), which are too few to judge, the two are off by 12.5% and 20.6%, or 16.1% and 19.5% with a rough value for SiMe4.", "The rates, and the cross sections away from the peak, aren't checked.", "On 240 measured photoelectron bands up to 20 eV, of 50 small closed-shell molecules with no metal (matched in order), G₀W₀ is off by a mean of 0.24 eV (1.6%) and at most 1.0 eV, which passes the limit of 3% that was set beforehand. On 58 measured first bands of closed shells, many with heavy atoms, G₀W₀ is off by a mean of 0.15 eV (1.3%) and at most 0.5 eV, which passes the limit of 3% that was set beforehand. Radicals' aren't checked.", "On 16 measured polarisabilities (of hydrides, halides, three metallocenes and OsO4), ωB97M-V is off by a mean of 0.31 Å³ (3.6%), which passes the limit of 6% that was set beforehand, as do its trends. It had no case like this one, so this counts as unchecked."], "vertical_ionisation_energy_eV": {"ωB97M-V": 7.48, "PBE0-D3(BJ)": 7.42, "r²SCAN-D4": 7.37, "B2GP-PLYP-D3(BJ)": 7.33, "CCSD(T)": 7.37}, "Hartree–Fock_orbitals_[binding_eV,kinetic_eV,electrons]": [[8.0, 14.8, 1, "moved to the ionisation energy"], [9.8, 16.5, 1], [10.2, 16.8, 1], [10.6, 16.3, 2], [11.0, 16.9, 1], [11.6, 14.8, 1], [12.1, 16.6, 2], [14.5, 19.0, 2], [15.0, 15.8, 2], [17.9, 12.5, 1], [19.2, 11.4, 1], [25.9, 12.0, 2], [26.8, 10.2, 2]], "BEB_cross_section_Å²": {"8 eV": 0.107, "10 eV": 0.536, "12 eV": 1.57, "15 eV": 3.71, "20 eV": 6.93, "30 eV": 10.6, "50 eV": 12.8, "70 eV": 12.7, "100 eV": 11.6, "200 eV": 8.48, "500 eV": 4.66, "1000 eV": 2.75}, "its_peak": {"eV": 56, "Å²": 12.9}, "BEB_rate_coefficient_for_Maxwellian_electrons_m³_per_s": {"kT = 2 eV": {"value": 8.7e-16, "with_the_methods'_highest_and_lowest_ionisation_energies": [8.7e-16, 9.3e-16]}, "kT = 3 eV": {"value": 5.3e-15, "with_the_methods'_highest_and_lowest_ionisation_energies": [5.3e-15, 5.5e-15]}, "kT = 5 eV": {"value": 2.7e-14, "with_the_methods'_highest_and_lowest_ionisation_energies": [2.7e-14, 2.8e-14]}, "kT = 10 eV": {"value": 1.1e-13, "with_the_methods'_highest_and_lowest_ionisation_energies": [1.1e-13, 1.2e-13]}}, "on_G₀W₀'s_levels": {"G₀W₀_levels_[binding_eV,kinetic_eV,electrons,make-up]": [[7.5, 14.8, 1, "67% Sb 5p, 32% S 3p"], [9.5, 17.6, 1, "84% S 3p"], [9.9, 17.6, 1, "81% S 3p"], [10.2, 16.0, 2, "72% S 3p"], [10.5, 16.6, 1, "70% S 3p"], [10.8, 15.0, 1, "68% S 3p, 29% Sb 5p"], [11.7, 16.7, 2, "72% S 3p, 22% Sb 5p"], [13.7, 19.1, 2, "56% S 3p, 26% H 1s"], [14.2, 15.9, 2, "52% S 3p"], [16.7, 12.1, 1, "52% Sb 5s, 30% S 3p"], [17.4, 11.6, 1, "57% Sb 5s, 25% S 3p"], [22.3, 12.1, 2, "72% S 3s"], [23.0, 10.1, 2, "64% S 3s"]], "BEB_cross_section_Å²": {"8 eV": 0.0898, "10 eV": 0.549, "12 eV": 1.86, "15 eV": 4.25, "20 eV": 7.74, "30 eV": 11.8, "50 eV": 14.0, "70 eV": 13.7, "100 eV": 12.6, "200 eV": 9.09, "500 eV": 4.97, "1000 eV": 2.92}, "its_peak": {"eV": 55, "Å²": 14.0}, "BEB_rate_coefficient_for_Maxwellian_electrons_m³_per_s": {"kT = 2 eV": 9.6e-16, "kT = 3 eV": 5.9e-15, "kT = 5 eV": 3e-14, "kT = 10 eV": 1.3e-13}, "agreement": "Its first level, at 7.55 eV, is 1% above ωB97M-V's vertical ionisation energy. Its peak is 9% above that on Hartree–Fock's levels, and its rate at kT = 3 eV is 12% above theirs."}, "in_ωB97M-V": {"dipole_moment_D": 2.16, "mean_polarisability_Å³": 13.3}, "atoms_in_ωB97X-D3(BJ)_Å": "Sb 0.000 0.000 0.000; S -0.843 0.238 -2.225; H 0.375 0.294 -2.781; S -1.996 0.958 0.902; H -1.873 0.337 2.083", "run_times": ["ωB97X-D3(BJ) relaxations of a neutral species, with its vibrations, and its single points in four functionals and with spin–orbit coupling, and its ions at that structure, its Hartree–Fock orbitals and its dipole in small fields, in PySCF (5 atoms): 378 s on 4 vCPUs (AMD EPYC).", "ωB97X-D3(BJ) single points of a neutral and its cation, with the neutral's Hartree–Fock orbitals and G0W0 levels, in PySCF (5 atoms): 48 s on 4 vCPUs (AMD EPYC)."]}